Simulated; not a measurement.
{"formula": "Sc6FeAs2", "space_group": "P-62m", "property": "orbital make-up of the electronic states", "method": {"name": "r²SCAN, with Löwdin's projections of the states", "program": "our DFT code", "known_error": "In our tests on 61 crystals, our DFT code and VASP agreed within 0.05 eV on a centre and 1 point on a share nine times in ten, but another choice of orbitals often changes a share by 10 to 60% of itself, and typically moves a centre by 0.1 eV, or by 0.3 for an early metal's d and 0.7 for a metal's p."}, "notes": ["Our DFT code projects the states on free atoms' orbitals, made orthogonal by Löwdin's method, and our own script averages over energy, so counts and shares are approximate.", "A shell's centre is the mean energy of the middle 80% of its filled states, over all its element's atoms, and its marks are the means around their 10% and 90% points. Its count includes its share of the bonds, so a formally empty shell has one too.", "Energies are from the Fermi level, and states are counted down to −12 eV, or −17 for Sc 3d, As 4s and As 4p. A shell may have gaps between its marks, so its centre is a mean and needn't be a level. Weight in a distant band can pull a mark far out, and the centre too.", "Densities of states are of both spins, and are converged to about 5%, except beside narrow peaks and in dips. Those at the Fermi level are averaged over about 0.1 eV, so beside a steep edge they take in its tail.", "The rest of the states lies in shells that aren't named, such as most elements' outer s, or in no orbital, as between the atoms. Most metals' empty p shells aren't projected on, so their neighbours' counts and shares take in part of that weight.", "The d shell of Sc is wide enough to take in part of the neighbours' states, so its weight in the filled states and at the Fermi level can be too high.", "The remaining notes are on the crystal's structure and ground state.", "r²SCAN puts the magnetic metals Cr, Fe and Co too low in energy beside many of their compounds, so one that has been made can seem unstable, most of all where that element is among its competing phases.", "r²SCAN can give a metal moments that are too large, or that the real one lacks, and can choose the wrong order."], "values": {"filled_shells": {"Sc 3d": {"electrons_per_atom": 1.9, "centre_eV": -1.64, "lower_mark_eV": -4.4, "upper_mark_eV": -0.2}, "Fe 3d": {"electrons_per_atom": 6.8, "centre_eV": -2.42, "lower_mark_eV": -3.1, "upper_mark_eV": -1.0}, "As 4s": {"electrons_per_atom": 1.6, "centre_eV": -11.48, "lower_mark_eV": -11.9, "upper_mark_eV": -9.9}, "As 4p": {"electrons_per_atom": 4.1, "centre_eV": -3.54, "lower_mark_eV": -4.8, "upper_mark_eV": -1.9}}, "states_at_the_fermi_level_per_eV_per_atom": 0.77, "mean_states_per_eV_per_atom_in_ranges_from_the_fermi_level": {"−1.5 to 0 eV": 0.78, "−0.3 to 0 eV": 0.77, "0 to 0.3 eV": 0.99, "0 to 1.5 eV": 0.97}, "shares_at_the_fermi_level_percent": {"Sc 3d": 80, "Fe 3d": 5, "As 4p": 3, "the rest": 12}, "states_at_the_fermi_level_per_eV_per_atom_of_its_element": {"Sc 3d": 0.93, "Fe 3d": 0.33, "As 4s": 0.009, "As 4p": 0.1}}, "structure": {"cell": {"a": 7.317, "c": 3.876}, "sites": [["Sc", "3f", 0.4022, 0, 0], ["Sc", "3g", 0.7546, 0, 0.5], ["Fe", "1a", 0, 0, 0], ["As", "2d", "1/3", "2/3", 0.5]], "relaxed_in": "r²SCAN", "starting_structure": "a calculated one, made by putting other elements into a structure from the Materials Project or the Crystallography Open Database and relaxing it with the learned potential PET-OMat"}, "ground_state": {"method": "r²SCAN", "program": "our DFT code", "energy_above_hull_meV_per_atom": 23, "magnetic_order": "ferromagnetic"}, "notes_on_the_results": {"notes": ["Within 1.5 eV of the Fermi level the density of states, per eV and atom and averaged over about 0.1 eV, is highest (1.40) at +0.40 eV. It stays above half of that from −0.28 to +1.03 eV. Within 1.5 eV of the Fermi level it is lowest (0.47) at −0.45 eV."]}, "run_times": {"this_property": ["Our DFT code, r²SCAN single point with density of states (9 atoms, 324 k-points, 2,057-point k-mesh for the density of states, spin-polarised): 64 s on 16 vCPUs (AMD EPYC)."]}}